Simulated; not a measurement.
{"formula": "Li4NpO5", "space_group": "I4/m", "property": "relaxed structure and formation energy", "method": {"name": "r²SCAN", "program": "dft", "known_error": "On compounds of Pa to Cm in our tests, with or without rVV10, it missed over 50 measured formation enthalpies by 0.07 to 0.08 eV per atom and 147 volumes by 2.2% on average."}, "notes": ["A learned potential took the relaxation's first steps, and DFT finished it. No distortion of lower symmetry was looked for, except any that an order of spins or orbitals brings, so the crystal may be unstable against one.", "The values with spin–orbit coupling rest on a further run, with no atom moved and the spins started along c. All the others leave it out. With Pa to Cm we haven't tested the coupling's effect on the formation energy against measurement, and it can differ much between functionals and between programs.", "The hull is built from a list of measured and predicted phases of these elements, in the same method. Most of those were relaxed by a learned potential and then loosely by DFT, which in a few left the potential's cell as it was.", "In our tests the cohesive energies of Th to Cm missed by up to 1 eV per atom.", "A label such as O1 counts that element's sites, in the structure's order.", "The formation energy is relative to bcc Li, α-Np and O₂ molecules.", "Our list of phases has no other structure of this formula, so none was compared.", "A partly filled 5f shell has several states in r²SCAN, and a calculation can end in one that is up to 0.1 eV per atom above the lowest, with another gap and another ranking of the magnetic orders.", "The moments on neptunium are the spins alone, without the orbital moment, which opposes the spin and is usually as large or larger. The real moments on neptunium, and their order, may be quite different, or they may vanish.", "Neptunium has no stable isotope, so this crystal is radioactive.", "With spin–orbit coupling a gap in r²SCAN is usually too narrow, so it needn't be nearer the real one than the gap without.", "r²SCAN can choose the wrong magnetic order, or give one to a crystal that really has none."], "values": {"formation_energy_eV_per_atom": -2.626, "energy_above_hull_meV_per_atom": 0, "cohesive_energy_eV_per_atom": 5.11, "band_gap_eV": 2.03, "gap_is_direct": true, "least_direct_gap_eV": 2.03, "density_g_per_cm3": 5.86, "volume_Å3_per_atom": 9.78, "magnetic_order": "antiferromagnetic", "kind_of_order_is_decided_in_this_method": true, "net_moment_μB_per_formula_unit": 0.0, "formation_energy_with_spin_orbit_eV_per_atom": -2.654, "band_gap_with_spin_orbit_eV": 1.66, "dimensions_of_bonding": 3, "is_polar": false, "nearest_neighbours_Å": {"Np–O": 1.99, "Li–O": 2.02}, "neighbours": {"Li": "6 O at 2.02 to 2.28 Å [LiO₆ octahedron, uneven bonds, angles 82 to 96°]", "Np": "6 O (4 at 1.99 and 2 at 2.21 Å) [NpO₆ octahedron, uneven bonds]", "O1": "4 Li at 2.15 Å and 2 Np at 2.21 Å", "O2": "1 Np at 1.99 Å and 5 Li at 2.02 to 2.28 Å"}, "shortest_distances_of_other_pairs_Å": {"Li–Li": 2.75, "Li–Np": 3.03}, "lowest_mixture_of_other_formulas": [{"formula": "Li6NpO6", "space_group": "R-3m", "share_of_atoms": 0.65, "formation_energy_eV_per_atom": -2.495, "structure_is_by_analogy": true}, {"formula": "Li2NpO4", "space_group": "Pnma", "share_of_atoms": 0.35, "formation_energy_eV_per_atom": -2.779, "structure_is_by_analogy": true}], "energy_above_that_mixture_meV_per_atom": -32}, "structure": {"cell": {"a": 6.654, "c": 4.416}, "sites": [["Li", "8h", 0.1886, 0.4153, 0], ["Np", "2a", 0, 0, 0], ["O", "2b", 0, 0, 0.5], ["O", "8h", 0.0871, 0.7132, 0]], "relaxed_in": "r²SCAN", "before_relaxation": {"source": "a calculated one from the Materials Project", "space_group": "I4/m", "cell": {"a": 6.637, "c": 4.398}, "sites": [["Li", "8h", 0.1879, 0.4145, 0], ["Np", "2a", 0, 0, 0], ["O", "2b", 0, 0, 0.5], ["O", "8h", 0.0884, 0.7128, 0]]}}, "notes_on_the_results": {"notes": ["Through its 6 O, Li shares edges with 9 Li and 3 Np, and corners with 5 Li (Li–O–Li 171 to 180°) and 1 Np. Through its 6 O, Np shares edges with 12 Li, and corners with 4 Li and 2 Np (Np–O–Np 180°).", "The relaxed crystal is itself among the listed phases, one from the Materials Project, and the Materials Project or the COD lists a sample in its space group.", "Its gap is called direct or indirect in the zone of the magnetic cell, which is 4 times as large as the crystal's primitive cell and folds its bands. r²SCAN puts the filled 5f levels of neptunium too high and the empty ones too low, so the real gap may be much wider than r²SCAN's, as it was by 1.5 to 2 eV in our tests of three dioxides."]}, "run_times": {"relaxation_and_ground_state": ["r²SCAN single point, 8 runs: from 3 s (10 atoms, 96 k-points, light settings) to 20 s (10 atoms, 384 k-points, spin-polarised) on 4 vCPUs (AMD EPYC), summing to 90 s.", "r²SCAN single point, 11 runs (spin-polarised): from 8 s (20 atoms, 48 k-points, light settings) to 21 s (20 atoms, 192 k-points) on 16 vCPUs (AMD EPYC), summing to 2.3 min.", "r²SCAN relaxation (10 atoms, 96 k-points, spin-polarised, 6 steps): 37 s on 4 vCPUs (AMD EPYC).", "r²SCAN single point with band energies, 3 runs (40 atoms, spin-polarised): from 22 s (96 k-points, bands at 10 k-points) to 26 s (3×3×3 k-mesh, bands at 10 k-points) on 16 vCPUs (AMD EPYC), summing to 74 s.", "r²SCAN+SOC single point with band energies, 2 runs (40 atoms, 3×3×3 k-mesh): 1.7 min (bands at 10 k-points) and 11 min (with a search for the band edges over many further k-points) on 16 vCPUs (AMD EPYC).", "Together these used 4.4 vCPU-hours."]}}